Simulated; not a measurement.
{"formula": "Y3Sc3IrTe2", "space_group": "P-62m", "property": "Mössbauer parameters", "of": {"nucleus": "193Ir"}, "method": {"name": "r²SCAN", "program": "dft", "known_error": "These runs use the DFT code's usual PAW data, as the ground state did."}, "notes": ["The hyperfine field rests on the calculated magnetic order, leaves out its orbital and dipolar parts, which can be as large, and isn't given as a value. It has hardly been tested at this nucleus, and may be several times off.", "Spin–orbit coupling is left out, which can move the gradients at and beside Ir and Te. In our tests it moved some heavy elements' by next to nothing, and Bi's in Bi₂Se₃ by over half.", "The gradients are those of the magnetic state, whose order, uneven filling of the orbitals or slight distortion can give a site a gradient or an asymmetry that the structure's symmetry forbids."], "caution": "The crystal's structure or ground state is in some doubt; see the notes after the results.", "structure": {"cell": {"a": 7.971, "c": 4.021}, "sites": [["Y", "3f", 0.3898, 0, 0], ["Sc", "3g", 0.7705, 0, 0.5], ["Ir", "1a", 0, 0, 0], ["Te", "2d", "1/3", "2/3", 0.5]], "relaxed_in": "r²SCAN", "starting_structure": "a calculated one from the Open Quantum Materials Database"}, "values": {"sites": {"Ir": {"isomer_shift_mm_per_s": 2.4, "quadrupole_splitting_mm_per_s": 2.66, "Vzz_1e21_V_per_m2": 17.2, "asymmetry": 0, "Vzz_axis": "along c", "contact_hyperfine_field_T": null}}}, "ground_state": {"method": "r²SCAN", "program": "dft", "energy_above_hull_meV_per_atom": 8, "magnetic_order": "ferromagnetic", "kind_of_order_is_decided_in_this_method": false}, "notes_on_the_results": {"notes": ["The parameters are for atoms at rest. Velocities are for the γ ray of 73 keV. The splitting has the sign of eQVzz, for the ground level's tabulated quadrupole moment Q of +751 mb (Stone, IAEA, INDC(NDS)-0833, 2021).", "At Ir, a coarser mesh of k-points changes the quadrupole splitting by 0.15 mm/s.", "At Ir the calculation gives a contact hyperfine field of −6.1 T, counted as positive along the crystal's net spin moment.", "By Löwdin's projections in the DFT code, Ir's d orbitals hold 8.09 electrons, and dxy + dx²−y² − (dxz + dyz)/2 − dz² is +0.03, with z along the axis of Vzz. These counts move charge from anions to cations, so they compare only between sites with like neighbours, and to about 0.03 electron. A positive imbalance makes Vzz more positive, but uneven p orbitals, which aren't counted, often outweigh it.", "The isomer shift is against Ir metal, from the density at the nucleus by a straight line that is fitted to the measured shifts of 7 sites. So few sites make the known error itself unsure, and five of them are complex ions, which we calculated in salts of our own choice.", "The remaining notes are on the crystal's structure and ground state.", "The magnetic order is undecided, since the lowest states are too close to rank with confidence. DFT often gives a metal weak moments that the real one lacks, so this one's may not be real."]}, "run_times": {"this_property": ["r²SCAN single point with electric field gradients (9 atoms, 2,420 k-points, spin-polarised): 2.0 min on 16 vCPUs (Intel Xeon).", "r²SCAN single point with electric field gradients on a coarser k-mesh as a check (9 atoms, 1,024 k-points, spin-polarised): 4.2 min on 4 vCPUs (Intel Xeon).", "r²SCAN single point (9 atoms, 588 k-points, spin-polarised): 45 s on 16 vCPUs (AMD EPYC).", "Together these used 61 vCPU-minutes."]}}